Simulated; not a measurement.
{"film": "amorphous In–Ti oxide (In:Ti = 5:1)", "defect": "an oxygen vacancy", "series": "Oxygen vacancies in amorphous In–Ti oxide (In:Ti = 5:1), from site to site", "method": "Plane-wave PAW DFT in our DFT code, at the one k-point (¼, ¼, ¼) and at the film's own fixed lattice. r²SCAN found the structures, with the middle of a smooth cutoff at 330 eV in the searches and then at 540 eV. HSE06, DD-PBE0 and HISS are single points at those structures, at 510 eV. DD-PBE0 has 1/ε∞ = 0.24 of exact exchange, by the film's calculated ε∞, and HISS is a double range-separated hybrid. An even number of electrons was relaxed without spin, and then tested for a lower magnetic state in r²SCAN, but in the hybrids' single points only at saddles with a narrow gap, and where Ti has about a fifth or more of r²SCAN's highest filled level. \"HSE06, relaxed\" is no single point, but has each structure converged again in HSE06. At each charge DFT relaxed starting structures about the site, and for a full shell that stayed there a learned potential proposed more. The lowest form at the site was taken, which needn't be the lowest in the cell. Where hops were searched, it then settled, step by step, into any lower minimum that it reaches with its electrons kept, either over less than 0.2 eV or, if that minimum is no hop away, by a way no higher than its lowest hop. Values are for the settled form unless they say otherwise. No search was made for single electrons on one or two Ti ions, which r²SCAN may not hold. A vacancy lies at that O site of the perfect film which is left over when all O are matched to those by the least movement, so it can move while trapped electrons stay on some of the same metals. An ionised one often settles at another site, and its main level then includes that move. Annealing, which wasn't done, would let an ionised one find lower sites and the glass close up further about it, and so raise its levels. Where no other start held two electrons, some moved metals or an O by 1 to 3 Å to make room for them, and how fast such a form arises is unknown. A formation energy has the Fermi level at the conduction edge, counts O from ½O₂ and H from ½H₂ at rest, and has Kumagai and Oba's correction for a charge's images. A level (q/q′) is the Fermi level at which those charges tie. Levels are counted from the same method's conduction edge in the perfect cell, with its atoms at rest, so a negative one is in the gap and a positive one in the band. That edge is at Γ, from a 2×2×2 mesh. Electrons that spread over more than a quarter of the atoms are the band's, and give no value. Atoms' shares and charges, lengths and harmonic wavenumbers are r²SCAN's. A free energy adds the ideal gas and three modes for each atom that comes or goes, and no other change in the film's vibrations or edges. To see whether the glass itself had relaxed, each full shell's form was undone, with any missing O put back in the best of up to 25 holes. A form one hop away wasn't, and may include such a gain. It's the end of one of the lowest few hops, and others may end lower. A metal counts as bonded to O and to H within 2.65 and 2.45 Å for In and 2.55 and 2.3 Å for Ti. A bond to O is broken or made if it passes that by 0.15 Å on both sides. Coordinates are in Å from the O, the vacant site, the H or the middle of two H.", "film's_making": "The film is modelled by 6 cubic and periodic cells of 155 atoms, with no surface and no hydrogen of their own. They're fully oxidised (In at +3, Ti at +4), so no cation dopes them, and they have no carriers. A learned potential cooled each from a melt, at 30 K/ps from 1,900 to 700 K, at no pressure. Its cations began mixed at random, and cells so small can't show whether they would separate. 1 more of this film's cells was dropped for beginning to crystallise. r²SCAN relaxed the cells to zero pressure, though a cube keeps a shear stress, mostly of 1 to 2 GPa, and aged them: it put a vacancy (neutral, and +2) or a proton at each O, or a hydride beside each metal atom, relaxed, undid that and relaxed again, and kept forms that were over 0.04 eV lower with no O–O or metal–metal bond. A wider search can still find lower ones. A sputtered or ALD film isn't made so, and its structure may differ.", "known_errors": "A random sample of defects was repeated, across some tens of amorphous oxides of In or Sn with various other cations. At the same structures, 34 r²SCAN levels differed in VASP by 0.03 eV, and 70 formation energies by 0.05 (root mean squares; 2 and 4% of the gap). From each method's conduction edge, 136 levels lay on average 0.53 eV higher in r²SCAN than in the RPA with G₀W₀'s edge, and 0.38 higher in HSE06 (20 and 14% of G₀W₀'s gap). DD-PBE0's and HISS's differed from the RPA's by 2 and 4% of it (root mean squares), though their gaps are 19 and 23% wider. None of those was a one-electron level, or that of a hydroxyl's own search. The following tests are of the same methods in amorphous In–Ga–Zn oxides, and not in this film. At 34 sites r²SCAN's search was repeated with twice the effort and another seed. Of their 60 forms, 49 kept their energy within 0.05 eV. Seven came out lower, by up to 0.4 eV (about 30% of r²SCAN's gap), and four higher, by up to 0.75. Forms in five compositions were relaxed again in cells eight times as large, in r²SCAN at the lower cutoff and with no new search. Some bare vacancies then gave their electrons to the band, and fell by 0.4 to 1.5 eV (30% of r²SCAN's gap or more), so the small cell can hold forms that a film wouldn't. They were all three neutral ones whose filled level lay within 0.3 eV of the conduction edge, three of 13 from there to 0.7, and seven of nine at +1 within 0.6, but none of 13 deeper forms. With electrons kept at the defect, 39 levels moved by 0.05 eV (root mean square; 4% of that gap), and 81 formation energies by 0.06, but 20 others, in which more than five atoms move over 0.5 Å, by 0.18 (15%). Where the ionised vacancy barely stays at its site, how far it settles depends on the search. ", "lab_check": "Nothing that this method gives for defects in this film has been checked against measurements. Against six measured amorphous oxides with Sn or Mg, HSE06's gaps were on average 31% too narrow, and HISS's and DD-PBE0's 12 and 15% off (root mean squares). What follows is of the same method in oxides of In, Ga and Zn alone. We found no measured thermodynamic level or formation energy of this defect in an amorphous film, so those and their trends with composition are unchecked. In crystalline ZnO, each method makes the vacancy deep, with no stable +1 charge, as is observed. Its filled level's depth there was 32% (1.0 eV) less than its absorption peak's energy in HSE06, which misses our bar of 0.8 eV, and 9 to 11% less in DD-PBE0 and HISS. With no bar set, 53 neutral vacancies' filled levels in amorphous InGaZnO₄ were compared with the mean optical depths of states in two sorts of transistor, which were put down to vacancies only by comparison with DFT. On average HSE06's were 17 and 31% too shallow, DD-PBE0's 36 and 13% too deep, and HISS's within 15%. HSE06's gap of amorphous InGaZnO₄ is 21% under measured ones, and DD-PBE0's and HISS's are 8 to 9% over.", "cell": {"atoms": "In50 Ti10 O95", "side_Å": 12.6, "film's_density_g/cm³": 6.37}, "site": "cell 4, site 86 (In3), an O that was chosen at random, apart from its cell's others", "that_O_in_the_perfect_film": {"its_metals_(and_how_many_O_each_has)": "In at 2.04 Å (6 O), In at 2.09 Å (6 O), In at 2.12 Å (6 O)", "Bader_charge_e": -1.28, "electron's_potential_energy_over_the_mean_at_O_eV": 0.48, "atoms_within_3.5_Å_xyz": "O 0.00 0.00 0.00; In -0.31 -0.43 1.97; In 0.04 -0.21 -2.08; In 0.08 2.11 0.19; O 0.64 1.51 2.27; O 0.49 2.00 -1.95; O -2.50 -0.48 1.47; O -2.16 0.17 -2.09; O -2.03 2.29 -0.37; O -0.33 -2.28 -2.08; O 2.44 -0.20 -1.96; In -2.93 -1.20 -0.48; O 2.40 2.26 0.15; O 3.04 -0.76 1.21; O -0.89 -2.42 2.31"}, "cell's_gap_eV": {"r²SCAN": 1.74, "HSE06": 2.7, "DD-PBE0": 3.32, "HISS": 3.63, "HSE06, relaxed": 2.75}, "calculated_static_permittivity_in_the_correction": 18.1, "charges": [{"charge": "+2", "starting_structures": "28, of which 4 went to another place or bonding", "has_settled_at_another_O_site": {"its_metals_(and_how_many_O_each_has)": "Ti at 1.84 Å (5 O), In at 2.04 Å (6 O), In at 2.15 Å (7 O)", "Bader_charge_e": -1.23, "electron's_potential_energy_over_the_mean_at_O_eV": 0.36}, "from_the_chosen_site_Å": 4.88, "film's_change": {"furthest_move": "O by 3.08 Å", "move_over_0.5_Å": "6 O", "bonds_broken": "5 In–O and 1 Ti–O", "bonds_made": "6 In–O and 1 Ti–O"}, "atoms_within_3.5_Å_xyz": "O 1.52 -0.15 0.76; Ti -0.49 -0.98 1.49; In 0.01 -0.94 -1.86; O -0.30 -2.09 -0.06; O -1.76 0.23 1.32; In 1.25 1.86 -0.16; O -0.96 2.23 -0.28; O 1.20 0.82 -2.01; O 0.76 2.31 1.89; O -1.47 0.56 -2.67; O 0.18 -0.59 3.17; Ti -2.02 2.04 -1.71; Ti 2.93 -1.41 0.85; In -1.66 2.37 1.72", "formation_energy_eV": {"r²SCAN": 2.49, "HSE06": 2.7, "DD-PBE0": 3.26, "HISS": 3.82}, "of_which_the_images'_correction_in_r²SCAN_eV": 0.33, "formation_energy_at_the_chosen_site,_before_it_settles_eV": {"r²SCAN": 3.96, "HSE06": 3.99, "DD-PBE0": 4.57, "HISS": 4.96, "HSE06, relaxed": 4.04}}, {"charge": "+1", "starting_structures": "4", "trapped_electrons": {"of_the_highest_filled_level": "In with 5 O has 22% (and gains 0.38 e), In with 5 O has 11% (and gains 0.19 e), In with 5 O has 5% (and gains 0.12 e)", "closest_of_those_metals": "In–In at 3.12 Å, against 3.13 in the perfect film"}, "film's_change": {"furthest_move": "O by 0.21 Å"}, "trapped_electrons'_Kohn–Sham_level_eV": {"r²SCAN": -0.62, "HSE06": -1.06, "DD-PBE0": -1.66, "HISS": -1.54, "HSE06, relaxed": -0.99}, "formation_energy_eV": {"r²SCAN": 3.8, "HSE06": 3.8, "DD-PBE0": 4.09, "HISS": 4.6, "HSE06, relaxed": 3.84}, "of_which_the_images'_correction_in_r²SCAN_eV": 0.09}, {"charge": "0", "starting_structures": "28", "trapped_electrons": {"of_the_highest_filled_level": "In with 3 O has 26% (and gains 0.91 e), In with 5 O has 6% (and gains 0.20 e)", "closest_of_those_metals": "In–In at 3.21 Å, against 4.07 in the perfect film"}, "film's_change": {"furthest_move": "In by 0.84 Å", "move_over_0.5_Å": "2 In, 1 Ti and 3 O", "bonds_broken": "4 In–O and 1 Ti–O", "bonds_made": "2 In–O"}, "atoms_within_3.5_Å_xyz": "In -0.13 -0.51 1.14; In 0.02 -0.21 -2.05; In 0.06 2.20 0.24; O 0.63 1.40 2.17; O 0.45 1.95 -1.87; O -2.41 -0.63 1.51; O -2.15 0.15 -2.03; O -2.01 2.26 -0.32; O 2.38 -0.21 -1.93; O -0.34 -2.27 -2.04; O 2.72 -0.87 1.20; O -0.39 -2.20 2.30; O 2.39 2.20 0.16; In -2.99 -1.31 -0.42", "trapped_electrons'_Kohn–Sham_level_eV": {"r²SCAN": -1.18, "HSE06": -1.73, "DD-PBE0": -2.33, "HISS": -2.25, "HSE06, relaxed": -1.78}, "formation_energy_eV": {"r²SCAN": 3.38, "HSE06": 3.24, "DD-PBE0": 3.22, "HISS": 3.78, "HSE06, relaxed": 3.23}}], "level_(+2/0)_from_the_conduction_edge_eV": {"r²SCAN": 0.45, "HSE06": 0.27, "DD-PBE0": -0.02, "HISS": -0.02}, "stable_charge_at_the_conduction_edge,_before_any_hop": {"r²SCAN": "+2", "HSE06": "+2", "DD-PBE0": "0", "HISS": "0"}, "those_methods_agree_on_it": false, "levels_with_every_charge_at_the_chosen_site_eV": {"(+2/0)": {"r²SCAN": -0.29, "HSE06": -0.37, "DD-PBE0": -0.67, "HISS": -0.59, "HSE06, relaxed": -0.4}, "(+2/+1)": {"r²SCAN": -0.16, "HSE06": -0.18, "DD-PBE0": -0.48, "HISS": -0.36, "HSE06, relaxed": -0.2}, "(+1/0)": {"r²SCAN": -0.42, "HSE06": -0.56, "DD-PBE0": -0.87, "HISS": -0.82, "HSE06, relaxed": -0.61}}, "correlation_energy_U_there,_the_second_electron's_level_less_the_first's_eV": {"r²SCAN": -0.26, "HSE06": -0.38, "DD-PBE0": -0.39, "HISS": -0.46, "HSE06, relaxed": -0.41}, "repeats": [{"method": "Exact exchange with RPA correlation in our DFT code, on r²SCAN's orbitals, with a screening cutoff of 200 eV and at the same k-point and structures. The program warns of so coarse a mesh, but in one InGaZnO₄ cell a 2×2×2 one moved a level and two barriers by under 0.01 eV (about 1% of a barrier). The gap and the edge are G₀W₀'s, on r²SCAN, with a 2×2×2 mesh and a screening cutoff of 100 eV, and the images' correction is r²SCAN's.", "cell's_gap_eV": 2.86, "level_(+2/0)_from_the_conduction_edge_eV": -0.01}], "notes": ["At charge +2, relaxing in HSE06 led to another structure, with a move of 0.7 Å, so that has no value."], "note_on_the_runs": "A run of rough relaxations has up to four, with the time of all and the steps of the longest.", "run_times": ["rough r²SCAN relaxations of a search, in our DFT code, 35 runs (154 to 155 atoms): 79 to 3,920 s each on 4 vCPUs (AMD EPYC, AMD EPYC 9755, Intel Xeon).", "relaxations with a learned potential, and not DFT, 2 runs (154 atoms): 5 to 6 s each on one shared H100.", "r²SCAN relaxation and single point, in our DFT code, 5 runs (154 to 155 atoms): 234 to 292 s each on 8 vCPUs (AMD EPYC, AMD EPYC 9755).", "single points in HSE06, DD-PBE0, HISS, with the search for lower states, in our DFT code, 5 runs (154 to 155 atoms): 41 to 104 s each on one H100.", "HSE06 relaxation and single point, in our DFT code, 5 runs (154 to 155 atoms): 23 to 53 s each on one H100.", "the molecule O₂ in each method, in our DFT code (2 atoms): 331 s on 8 vCPUs (AMD EPYC 9755).", "r²SCAN force constants by finite differences, in our DFT code (155 atoms): 313 s on 8 vCPUs (AMD EPYC 9755).", "single point with r²SCAN, then GW, in our DFT code (155 atoms): 38 s on one H100.", "single point with r²SCAN, then the RPA, in our DFT code, 2 runs (154 atoms): 81 to 87 s each on one H100.", "single points in r²SCAN, HSE06, DD-PBE0, HISS, with the search for lower states, in our DFT code (155 atoms): 114 s on one H100.", "single points in HSE06, with the search for lower states, in our DFT code (155 atoms): 37 s on one H100."]}